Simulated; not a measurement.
{"formula": "YbCO3", "space_group": "Pmmn", "property": "band gap", "method": {"name": "HSE06, without phonons or spin–orbit coupling, but for the values that name the coupling", "program": "dft", "known_error": "In our tests on two compounds of divalent ytterbium, HSE06's gap without spin–orbit coupling was 0.3 and 0.85 eV narrower than the measured one."}, "notes": ["The change that spin–orbit coupling makes to the gap is from HSE06 made self-consistent with it.", "HSE06 puts ytterbium's filled 4f levels too high, so a gap that starts from them is too narrow, and far too narrow with the coupling.", "Coordinates of k are in the reciprocal axes of the conventional cell.", "The remaining notes are on the crystal's structure and ground state.", "r²SCAN binds trivalent Yb too weakly, by about 0.6 eV for each Yb atom beyond its usual error, and divalent YbCl₂ by 0.4, in our tests against measurement.", "r²SCAN puts ytterbium's filled 4f states too high, so the real gap may be much wider than r²SCAN's."], "values": {"band_gap_eV": 3.29, "gap_type": "indirect", "valence_top_at": "zone-boundary point k = (0, 0, 0.5)", "conduction_bottom_at": "zone-boundary point k = (0.5, 0, 0)", "least_direct_gap_eV": 3.33, "least_direct_gap_at": "zone-boundary point k = (0.5, 0, 0)", "band_gap_with_spin_orbit_eV": 2.68, "gap_type_with_spin_orbit": "indirect, but nearly direct", "least_direct_gap_with_spin_orbit_eV": 2.7}, "structure": {"origin_choice": 2, "cell": {"a": 4.848, "b": 5.014, "c": 4.32}, "sites": [["Yb", "2a", 0.25, 0.25, 0.1077], ["C", "2b", 0.25, 0.75, 0.4968], ["O", "2b", 0.25, 0.75, 0.1966], ["O", "4e", 0.25, 0.5263, 0.6408]], "relaxed_in": "r²SCAN", "starting_structure": "a calculated one from the Alexandria database"}, "ground_state": {"method": "r²SCAN", "program": "dft", "energy_above_hull_meV_per_atom": 211, "band_gap_eV": 0.97, "band_gap_with_spin_orbit_eV": 0.57, "magnetic_order": "none"}, "notes_on_the_results": {"notes": ["The remaining notes are on the crystal's structure and ground state.", "Another structure of this formula, one built by analogy in space group C2, lies 121 meV per atom below the crystal."]}, "run_times": {"this_property": ["HSE06 single point with band energies, 2 runs (10 atoms): 24 s (36 k-points, bands at 3 k-points) and 55 s (192 k-points, bands at 2 k-points) on 16 vCPUs (Intel Xeon).", "HSE06+SOC single point with band energies (10 atoms, 36 k-points, bands at 3 k-points): 98 s on 16 vCPUs (Intel Xeon).", "Together these used 47 vCPU-minutes."]}}